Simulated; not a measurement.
{"formula": "GaVO4", "space_group": "I-4", "property": "lattice thermal conductivity", "of": {"temperature_K": 300}, "method": {"name": "the phonons' Boltzmann equation by relaxation times, with three-phonon and isotope scattering, and wave-like tunnelling between branches, on forces from r²SCAN", "program": "The DFT code and phono3py 4.13, with our own scripts for the force constants", "known_error": "In our tests near 300 K, some in PBEsol, crystals that were too anharmonic for this method or had imaginary modes came out at 0.3 to 4 times the measured value."}, "notes": ["The crystal is taken as perfectly ordered, and any mixing of its elements on one kind of site, as in a solid solution, would usually lower the conductivity, and greatly if their masses differ widely.", "Wavevectors q are in the reciprocal axes of the conventional cell.", "The remaining notes are on the crystal's structure and ground state.", "In our tests on thirteen oxides of pentavalent V, the gap in r²SCAN was from 13% narrower than the measured one to 30% wider, and more often wider."], "caution": "Some of these results are doubtful; see the notes after them.", "structure": {"cell": {"a": 5.391, "c": 8.034}, "sites": [["Ga", "2a", 0, 0, 0], ["V", "2c", 0, 0.5, 0.25], ["O", "8g", 0.0981, 0.2597, 0.1292]], "relaxed_in": "r²SCAN", "starting_structure": "a calculated one, made by putting other elements into a structure from the Materials Project or the Crystallography Open Database and relaxing it with the learned potential PET-OMat"}, "values": {"conductivity_W_per_m_K": null}, "ground_state": {"method": "r²SCAN", "program": "dft", "energy_above_hull_meV_per_atom": 37, "magnetic_order": "none"}, "notes_on_the_results": {"notes": ["The conductivity isn't settled, since the fitted force constants give imaginary phonons, among them one of 13i cm⁻¹ at the zone-boundary point q = (0, 0, 1) (in the Brillouin zone of I-4), with 63% of its kinetic energy on O, 21% on Ga and 16% on V, so the crystal may be unstable at 0 K in this method, though the error from the fit or the k-points can be as large in a soft mode.", "With the imaginary modes simply left out, phono3py gives 2.8 W/(m K) at 300 K, as a mean over directions, with principal values from 2.1 to 3.2. That is by relaxation times and tunnelling, and without four-phonon scattering. It may be far off, and counts as no value. In our test in DFT, five real crystals with modes of up to 110i cm⁻¹ came out at 0.3 to 1.9 times their measured conductivities.", "Its harmonic spectrum, by frozen waves, leaves it unsettled whether any mode is imaginary. The lowest came out at 4i cm⁻¹ at the zone-boundary point q = (0, 0, 1).", "The remaining notes are on the crystal's structure and ground state.", "The crystal lies 37 meV per atom above another structure of this formula, one built by analogy with a form of InVO₄, in space group Cmcm."]}, "run_times": {"this_property": ["Drawing of randomly displaced supercells: 2 s on 4 vCPUs (AMD EPYC).", "r²SCAN single point, 248 runs: from 6 s (18 atoms, 9 k-points) to 26 s (30 atoms, 16 k-points) on 4 vCPUs (AMD EPYC), summing to 50 min.", "r²SCAN DFPT permittivity and Born charges with their ground state (6 atoms, 75 k-points, further k-points of its own for the field's response): 13 s on 4 vCPUs (AMD EPYC).", "phono3py, harmonic phonons, after a fit of force constants to given forces (6 atoms, 1,694 q-points): 43 s on 16 vCPUs (AMD EPYC).", "phono3py, phonon Boltzmann transport by relaxation times with three-phonon scattering, after a fit of force constants to given forces (6 atoms, 1,694 q-points): 2.9 min on 16 vCPUs (AMD EPYC).", "Together these used 4.3 vCPU-hours."]}}